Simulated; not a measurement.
{"formula": "Ra3Tc2O8", "space_group": "R-3m", "property": "relaxed structure and formation energy", "method": {"name": "r²SCAN", "program": "dft", "known_error": "On oxides and halides in our tests, it missed measured formation enthalpies by 0.07 eV per atom and volumes by 1% on average."}, "notes": ["A learned potential took the relaxation's first steps, and DFT finished it. No distortion of lower symmetry was looked for, except any that an order of spins or orbitals brings, so the crystal may be unstable against one.", "The values with spin–orbit coupling rest on a further run, with no atom moved and the spins started along c. All the others leave it out.", "The hull is built from a list of measured and predicted phases of these elements, in the same method. Most of those were relaxed by a learned potential and then loosely by DFT, which in a few left the potential's cell as it was.", "In our tests the cohesive energies of 22 transition metals missed by 0.4 eV per atom on average, and a compound carries its elements' errors in proportion.", "The density takes Tc's mass number as 98.", "A label such as Ra1 counts that element's sites, in the structure's order.", "The formation energy is relative to bcc Ra, hcp Tc and O₂ molecules.", "Our list of phases has no other structure of this formula, so none was compared.", "Nearly all the compounds of Ra from which the hull is built are copies of like elements' compounds, so a missing competing phase is likelier than usual.", "Its gap is called direct or indirect in the zone of the magnetic cell, which is twice as large as the crystal's primitive cell and folds its bands.", "r²SCAN can choose the wrong magnetic order, or give one to a crystal that really has none."], "caution": "Some of these results are doubtful; see the notes after them.", "structure": {"cell": {"a": 6.034, "c": 22.141}, "sites": [["Ra", "3a", 0, 0, 0], ["Ra", "6c", 0, 0, 0.2034], ["Tc", "6c", 0, 0, 0.4058], ["O", "6c", 0, 0, 0.324], ["O", "18h", 0.169, 0.831, 0.1015]], "relaxed_in": "r²SCAN", "before_relaxation": {"source": "a guess, made by putting other elements into another crystal's structure, with its cell estimated from like compounds, by learned potentials and a fit to DFT's volumes", "space_group": "R-3m", "cell": {"a": 5.926, "c": 22.263}, "sites": [["Ra", "3a", 0, 0, 0], ["Ra", "6c", 0, 0, 0.2061], ["Tc", "6c", 0, 0, 0.4063], ["O", "6c", 0, 0, 0.3252], ["O", "18h", 0.1662, 0.8338, 0.1035]]}}, "values": {"formation_energy_eV_per_atom": -2.317, "energy_above_hull_meV_per_atom": 23, "cohesive_energy_eV_per_atom": 5.37, "band_gap_eV": 1.49, "gap_is_direct": false, "least_direct_gap_eV": 1.56, "density_g_per_cm3": 7.15, "volume_Å3_per_atom": 17.9, "magnetic_order": "antiferromagnetic", "kind_of_order_is_decided_in_this_method": true, "net_moment_μB_per_formula_unit": 0.0, "formation_energy_with_spin_orbit_eV_per_atom": -2.315, "band_gap_with_spin_orbit_eV": 1.48, "dimensions_of_bonding": 3, "is_polar": false, "nearest_neighbours_Å": {"Tc–O": 1.81, "Ra–O": 2.67}, "neighbours": {"Ra1": "12 O (6 at 2.86 and 6 at 3.49 Å) [distorted RaO₁₂ icosahedron]", "Ra2": "10 O (1 at 2.67, 3 at 2.86 and 6 at 3.08 Å)", "Tc": "4 O (1 at 1.81 and 3 at 1.83 Å) [TcO₄ tetrahedron]", "O1": "1 Tc at 1.81 Å and 4 Ra (1 at 2.67 and 3 at 3.49 Å)", "O2": "1 Tc at 1.83 Å and 4 Ra (2 at 2.86 and 2 at 3.08 Å)"}, "shortest_distances_of_other_pairs_Å": {"Ra–Tc": 3.71, "Ra–Ra": 3.84}, "lowest_mixture_of_other_formulas": [{"formula": "Ra3Tc2O9", "space_group": "R-3m", "share_of_atoms": 0.538, "formation_energy_eV_per_atom": -2.293, "structure_is_by_analogy": true}, {"formula": "Ra2TcO4", "space_group": "I4/mmm", "share_of_atoms": 0.269, "formation_energy_eV_per_atom": -2.435, "structure_is_by_analogy": true}, {"formula": "RaTcO3", "space_group": "P6_3/mmc", "share_of_atoms": 0.192, "formation_energy_eV_per_atom": -2.335, "structure_is_by_analogy": true}], "energy_above_that_mixture_meV_per_atom": 23}, "notes_on_the_results": {"notes": ["Through its 12 O, Ra1 shares faces with 8 Ra, and edges with 6 Ra and 6 Tc. Through its 10 O, Ra2 shares faces with 7 Ra, edges with 3 Tc, and corners with 6 Ra and 4 Tc. Through its 4 O, Tc shares edges with 6 Ra, and corners with 4 Ra.", "The relaxed crystal is itself among the listed phases, one built by analogy with a form of Ba₃Mn₂O₈.", "Technetium and radium have no stable isotopes, so this crystal is radioactive.", "Without a U, the gap in r²SCAN of a compound with moments on an open d shell can be several times too narrow."]}, "run_times": {"relaxation_and_ground_state": ["The learned potential PET-MAD, first guess at the structure, which DFT may not use (13 atoms): 13 s on 4 vCPUs (AMD EPYC).", "r²SCAN single point, 13 runs: from 9 s (13 atoms, 36 k-points, light settings) to 66 s (26 atoms, 18 k-points, spin-polarised, light settings) on 4 vCPUs (Intel Xeon), summing to 8.9 min.", "r²SCAN single point (26 atoms, 100 k-points, spin-polarised): 46 s on 16 vCPUs (Intel Xeon).", "r²SCAN relaxation (13 atoms, 49 k-points, spin-polarised, 8 steps): 58 s on 16 vCPUs (Intel Xeon).", "r²SCAN single point with band energies, 4 runs (26 atoms, spin-polarised): from 37 s (18 k-points, bands at 15 k-points) to 2.4 min (100 k-points, bands at 61 k-points) on 16 vCPUs (Intel Xeon), summing to 6.5 min.", "r²SCAN+SOC single point with band energies (26 atoms, 18 k-points, bands at 15 k-points): 6.7 min on 16 vCPUs (Intel Xeon).", "Together these used 4.6 vCPU-hours."]}}